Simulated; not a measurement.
{"material": "Fd-3m ScNi₂(111) on Fm-3m Au(111)", "family": "joints between two conductors", "design": {"substrate": "Au", "film": "ScNi2", "fit": 1}, "method": "One abrupt interface between two stoichiometric slabs in vacuum, at 0 K, with the film strained to the substrate. Indices are on the axes of each space group's standard setting. Each crystal was relaxed beforehand in r²SCAN+rVV10 in VASP. The learned potential PET-MAD ranked its faces and endings, and with D3 chose the arrangement, and but for magnetic metals and some other magnets set the film's thinning and inner displacements and each slab's far face, which DFT holds as they are. r²SCAN+rVV10 in our DFT code (PAW, 480 eV, dipole correction) relaxed up to 6 Å on each side of the interface, and the same atoms of each slab alone, for up to three pairs of endings. The values are those of the pair with the highest work of separation less the cost of its two cuts, which is the potential's less what the bare slabs gain in DFT.", "check_against_measurements": {"summary": "The works were compared with published values for 30 pairs. The 6 pairs of solid elements, whose values rest on estimated surface energies, were 0.27 J/m² off (root mean square), but the 24 of a metal on a carbide, nitride or boride, mostly measured as liquid drops and then raised by 28% (the median by which the solid metals' calculated surface energies exceed their liquids' measured surface tensions), were 1.3 J/m² too high on average, and their differences hardly beat predicting none (1.15 against 1.26 J/m²). The work functions of 41 faces, nearly all of elements, were 0.31 eV off, and 0.11 eV too low on average. Works between other compounds, and the distance, are unchecked. About a fifth of the library was added after this comparison: most of its magnets, ordered alloys and semimetals, every crystal of over 24 atoms, and those with Pr, Nd or a noble gas.", "properties": {"work of separation": {"bar": "missed, with an error in a change of 1.18 J/m², against a bar of 0.45 and 1.44 for predicting no change", "least_change_taken_as_resolved": "1.45 J/m²"}, "contact potential": {"bar": "missed, with an error in a change of 0.41 eV, against a bar of 0.30 and 0.82 for predicting no change", "least_change_taken_as_resolved": "0.45 eV"}}}, "warnings": ["Nothing tests how far the two crystals would react in time, or whether this interface could be grown. Other faces, endings or oxygen contents can give very different values."], "substrate": {"formula": "Au", "space_group": "Fm-3m", "lattice_lengths_A": [4.112, 4.112, 4.112], "face": "(111)", "cells_in_the_ending": 1, "outer_planes_before_relaxing": "Au, Au at 2.4 Å", "bare_work_function_eV": 5.28}, "film": {"formula": "ScNi2", "space_group": "Fd-3m", "lattice_lengths_A": [6.838, 6.838, 6.838], "face": "(111)", "cells_in_the_ending": 1, "outer_planes_before_relaxing": "Sc, Ni at 0.5 Å, Sc at 1.0 Å, Ni₃ at 2.5 Å", "on_the_relaxed_bare_face": "each element's outermost atom lies at a depth of 0.0 Å for Sc and 0.4 Å for Ni", "note": "The lattice lengths are the unstrained crystal's, and the bare levels the strained film's.", "bare_work_function_eV": 3.77}, "fit": "1 cell of ScNi₂(111) on 3 of Au(111), with [1-10] along [1-21], in 22.0 Å² and 33 atoms; the film is strained by +4.2% and +4.2% in the plane and −2.8% along its normal", "values": {"work_of_separation_J_per_m2": 3.55, "shortest_distance_across_A": 2.67, "contact_potential_eV": -1.51}, "standard_errors": {}, "definitions": {"work_of_separation_J_per_m2": "The energy to part the interface into two relaxed slabs, with the film still strained.", "shortest_distance_across_A": "The shortest distance between an atom of the substrate and one of the film.", "contact_potential_eV": "The film's work function less the substrate's, on the bare faces that join."}, "search": ["the learned potential PET-MAD, with D3's dispersion, relaxed 30 placings of 3 pairs of endings, and has a work of separation of 3.57 J/m² for this one", "ScNi₂ ends, before relaxing and in one cell of its face, in Sc, Ni at 0.5 Å, Sc at 1.0 Å, Ni₃ at 2.5 Å"], "other_endings": ["in the same DFT with ScNi₂ ending in Ni₃, Sc at 1.5 Å, Ni at 2.0 Å, Sc at 2.5 Å, which ranks 0.24 J/m² behind: contact potential −0.57 eV and work of separation 3.31 J/m², with a bare work function of 4.71 eV for ScNi₂ and Ni–Au nearest across (its joined cell's furthest atom, of Au, moved 0.57 Å)", "in the same DFT with ScNi₂ ending in Sc, Ni₃ at 1.5 Å, Sc at 3.0 Å, which ranks 0.74 J/m² behind: contact potential −2.41 eV and work of separation 3.11 J/m², with a bare work function of 2.87 eV for ScNi₂ and Ni–Au nearest across (its joined cell's furthest atom, of Au, moved 1.83 Å; less sure, for a rearranged joined cell)"], "bonding": "shortest distance across 2.67 Å (Ni–Au, the film's atom first); contacts within 1.17 times their covalent radii and 0.7 Å of both atoms' shortest: Ni–Au 13.7 per nm² at 2.67–2.68 Å, Sc–Au 27.3 per nm² at 2.71–3.08 Å", "structure": {"cell_A": [[0.0, 5.036, 0.0], [-4.361, -2.518, 0.0], [0.0, 0.0, 34.56]], "symbols": "Au Au Au Au Au Au Au Au Au Au Au Au Au Au Au Ni Ni Ni Sc Ni Sc Ni Ni Ni Sc Ni Sc Ni Ni Ni Sc Ni Sc", "substrate_atoms": 15, "positions_from_the_learned_potential_A": [[-2.91, 1.68, 6.67], [-2.91, -0.0, 9.1], [-1.45, 0.84, 11.47], [-2.9, 1.69, 13.86], [-2.9, 0.07, 16.29], [-4.36, -0.84, 6.67], [-4.36, 2.51, 9.1], [-2.91, 3.36, 11.47], [-4.35, -0.85, 13.86], [-0.07, -0.03, 16.29], [-1.45, 4.19, 6.67], [-1.45, 2.51, 9.1], [0.0, 3.36, 11.47], [-1.47, -0.84, 13.86], [-1.39, 2.47, 16.28], [-0.71, 4.58, 27.89], [-2.95, 0.83, 27.89], [-0.71, 2.12, 27.89], [-2.91, 3.35, 26.83], [-1.45, 0.83, 26.09], [-4.36, 0.83, 25.7], [-2.18, 2.1, 24.22], [-4.35, -1.68, 24.22], [-2.18, -0.43, 24.22], [-0.0, 3.34, 22.79], [-2.91, 3.35, 22.31], [-1.46, 0.83, 21.89], [-3.67, -0.41, 20.41], [-1.42, 3.36, 20.41], [-3.64, 2.05, 20.41], [-1.44, 0.83, 18.91], [-4.36, 0.83, 18.4], [-2.89, 3.35, 18.35]], "relaxed_positions_A": [[-2.91, 1.68, 6.67], [-2.91, -0.0, 9.1], [-1.45, 0.84, 11.47], [-2.9, 1.69, 13.84], [-2.88, 0.06, 16.27], [-4.36, -0.84, 6.67], [-4.36, 2.51, 9.1], [-2.91, 3.36, 11.47], [-4.34, -0.85, 13.83], [-0.06, -0.02, 16.26], [-1.45, 4.19, 6.67], [-1.45, 2.51, 9.1], [0.0, 3.36, 11.47], [-1.46, -0.85, 13.84], [-1.39, 2.46, 16.26], [-0.71, 4.58, 27.87], [-2.94, 0.84, 27.87], [-0.71, 2.13, 27.87], [-2.91, 3.35, 26.81], [-1.45, 0.84, 26.07], [-4.36, 0.84, 25.68], [-2.18, 2.1, 24.2], [-4.35, -1.68, 24.2], [-2.18, -0.43, 24.2], [0.0, 3.35, 22.76], [-2.91, 3.35, 22.3], [-1.46, 0.82, 21.86], [-3.65, -0.41, 20.39], [-1.41, 3.35, 20.4], [-3.64, 2.05, 20.4], [-1.44, 0.83, 18.88], [-4.37, 0.84, 18.36], [-2.9, 3.35, 18.34]], "largest_force_eV_per_A": 0.024}, "run_times": ["structure search with the learned potential PET-MAD and D3 (33 atoms): 84 s on 16 vCPUs (AMD EPYC).", "r²SCAN+rVV10 relaxation of a slab in our DFT code, 7 runs (15 to 33 atoms): 35 to 92 s each on 16 vCPUs (AMD EPYC, Intel Xeon).", "r²SCAN+rVV10 single point of a slab in our DFT code, 7 runs (15 to 33 atoms): 18 to 86 s each on 16 vCPUs (AMD EPYC)."]}